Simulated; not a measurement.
{"formula": "Mg2As2O7", "space_group": "C2/m", "property": "dielectric response", "method": {"name": "r²SCAN perturbation theory, at 0 K", "program": "dft", "known_error": "In our tests against measurements, in r²SCAN, electronic permittivities of main-group and closed-shell compounds were typically 4% too high (65 crystals)."}, "notes": ["The indices and the reflectance, at normal incidence, hold well below the gap and above the vibrations, and the polarisability is by Clausius and Mossotti's relation. A single permittivity is a mean over directions, and the single index and the reflectance follow from the mean electronic permittivity. The principal indices are listed lowest first, and the birefringence is their spread.", "Tensors have x along a and y in the plane of a and b, and a Born tensor is that of the atom at its site's listed position, with a row for each direction of the field. An element's sites are numbered in the structure's order.", "The listed frequencies are harmonic, at Γ and transverse, with each degenerate set given once, and a negative one is imaginary. Stability away from Γ wasn't calculated.", "The remaining notes are on the crystal's structure and ground state.", "The gap in r²SCAN is typically 20 to 30% too narrow, by our tests."], "structure": {"cell": {"a": 6.564, "b": 8.528, "c": 4.773, "beta": 103.41}, "sites": [["Mg", "4g", 0, 0.3109, 0], ["As", "4i", 0.2344, 0, 0.4014], ["O", "2c", 0, 0, 0.5], ["O", "4i", 0.4025, 0, 0.7255], ["O", "8j", 0.2338, 0.1639, 0.2093]], "relaxed_in": "r²SCAN", "starting_structure": "a measured one from the Crystallography Open Database"}, "values": {"static_permittivity": null, "electronic_permittivity": 2.97, "ionic_permittivity": null, "refractive_index": 1.72, "principal_refractive_indices": [1.702, 1.711, 1.756], "birefringence": 0.054, "reflectance_below_the_gap": 0.071, "electronic_polarisability_Å3_per_formula_unit": 12.3, "static_permittivity_tensor": null, "electronic_permittivity_tensor": [[3.07, 0, -0.04], [0, 2.9, 0], [-0.04, 0, 2.94]], "born_charges_e": [{"site": "Mg", "mean": 2.27, "tensor": [[2.18, 0, 0], [0, 2.27, 0], [0.03, 0, 2.37]]}, {"site": "As", "mean": 3.84, "tensor": [[4.83, 0, -0.21], [0, 3.35, 0], [-0.2, 0, 3.34]]}, {"site": "O1", "mean": -2.08, "tensor": [[-4.05, 0, 0.85], [0, -0.99, 0], [0.86, 0, -1.2]]}, {"site": "O2", "mean": -1.76, "tensor": [[-1.85, 0, -0.4], [0, -1.37, 0], [-0.3, 0, -2.06]]}, {"site": "O3", "mean": -1.66, "tensor": [[-1.56, 0.02, 0.09], [0.04, -1.88, 0.48], [0.02, 0.48, -1.52]]}], "infrared_active_frequencies_cm-1": [-83, -44, 212, 219, 251, 316, 340, 380, 390, 430, 490, 815, 843, 847, 1006], "permittivity_that_each_adds": null, "other_optical_frequencies_cm-1": [148, 211, 213, 237, 308, 330, 339, 355, 397, 404, 449, 507, 869, 893, 902], "highest_polar_longitudinal_frequency_cm-1": 1080}, "measured": ["Measured: highest zone-centre phonon 1006 cm⁻¹ (powder, highest infrared absorption maximum)."], "ground_state": {"method": "r²SCAN", "program": "dft", "energy_above_hull_meV_per_atom": 0, "magnetic_order": "none"}, "notes_on_the_results": {"notes": ["The static permittivity is too unsure to count as a result. A vibration at Γ is imaginary, at 83i cm⁻¹, so in r²SCAN the crystal would distort, unless zero-point motion or heat holds it. The ions' response holds only at a minimum. Moving the atoms along the vibration at 83i cm⁻¹ would lower the space group to C2. From the electrons and the real vibrations alone, the static permittivity would be 5.82 along b, and from 6.46 to 12.7 in the plane of a and c, with a mean of 8.33.", "The lowest optical vibration's kinetic energy is 95% O, and the highest one's 97% O.", "By site, the lowest vibration's kinetic energy is 75% O1 and 15% O3.", "The structure's symmetry forbids piezoelectricity."]}, "run_times": {"this_property": ["r²SCAN DFPT Γ-point phonons, permittivity and Born charges with their ground state (11 atoms, 80 k-points, 80-point k-mesh for the density and further k-points of its own for the field's response): 18 s on 16 vCPUs (AMD EPYC)."]}}